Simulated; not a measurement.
{"formula": "Ca8CuSn2", "space_group": "C2/m", "property": "plasma frequency and Fermi velocity", "method": {"name": "r²SCAN", "program": "The DFT code and BoltzTraP2 26.3.1", "known_error": "In our tests on 28 metals, its plasma frequencies missed the measured ones by 13% in the median and were mostly too high, most of all in the magnets Fe and FeSn, at 1.7 and 2.6 times the measured."}, "notes": ["BoltzTraP2 interpolated the bands from 468 irreducible k-points. The sums over the Fermi surface are at 300 K, without spin–orbit coupling. The plasma frequency is Drude's, unscreened. All electrons are taken to have one mean free path λ, which isn't calculated. Correlations that make electrons heavier are left out."], "structure": {"cell": {"a": 19.072, "b": 5.299, "c": 7.279, "beta": 108.38}, "sites": [["Ca", "4i", 0.0951, 0, 0.426], ["Ca", "4i", 0.1517, 0, 0.9464], ["Ca", "4i", 0.2938, 0, 0.7117], ["Ca", "4i", 0.476, 0, 0.2081], ["Cu", "2a", 0, 0, 0], ["Sn", "4i", 0.3148, 0, 0.2922]], "relaxed_in": "r²SCAN", "starting_structure": "a calculated one from the Alexandria database"}, "values": {"plasma_frequency_eV": 2.14, "rms_fermi_velocity_1e5_m_per_s": 3.42, "resistivity_times_mean_free_path_1e-16_ohm_m2": 38.7, "lowest_plasma_frequency_eV": 1.56, "highest_plasma_frequency_eV": 2.67, "resistivity_times_mean_free_path_along_best_axis_1e-16_ohm_m2": 25.0, "resistivity_times_mean_free_path_along_worst_axis_1e-16_ohm_m2": 67.4}, "ground_state": {"method": "r²SCAN", "program": "dft", "energy_above_hull_meV_per_atom": 63, "magnetic_order": "none"}, "notes_on_the_results": {"notes": ["The plasma frequency is 2.67 eV along c, 2.05 along b and 1.56 normal to the bc plane, with a root mean square of 2.14. On their own k-mesh, these sums have 0.48 states per eV and atom at the Fermi level.", "The resistivity times λ is 25.0 × 10⁻¹⁶ Ω m² along c, 44.2 along b and 67.4 normal to the bc plane, with a harmonic mean of 38.7."]}, "run_times": {"this_property": ["r²SCAN single point with band energies, 5 runs (11 atoms, 144 k-points): from 12 s (bands at 70 k-points) to 25 s (bands at 468 k-points) on 16 vCPUs (AMD EPYC), summing to 1.7 min.", "BoltzTraP2, band interpolation and Boltzmann transport, 3 runs (11 atoms, 6 bands): from 2 s (176 irreducible k-points) to 3 s (468 irreducible k-points) on 4 vCPUs (AMD EPYC), summing to 8 s.", "Together these used 28 vCPU-minutes."]}}